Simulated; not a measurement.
{"material": "amorphous Si₄₁Te₅₉", "family": "selector and phase-change alloys", "design": {"base": "Te", "second": "Si", "second_percent": 41, "third": null, "third_percent": 0, "fourth": null, "fourth_percent": 0}, "nominal_atomic_percent": {"Si": 41.0, "Te": 59.0}, "method": "One cell of this glass, which learned potentials quenched from the melt and DFT then relaxed. One cell's values scatter about the glass's. The melts were cooled under a load, which was chosen to bring six trial glasses near their measured densities. So fast a quench leaves more disorder than a real glass has, and the composition may really crystallise or unmix. VASP then calculated the cells in r²SCAN+rVV10 at one k-point, without spin. A cell counts as relaxed if no force is over 0.15 eV/Å. A learned potential proposes how the ions follow a strain or a field, and directions in which it slides are pinned. That can leave one cell's modulus a fifth too high. The moduli are Voigt's averages, an upper bound. Neighbours are counted within 0.4 Å of the sum of their covalent radii but not across four-membered rings, and their means are over the atoms. The mean bond length averages each kind of bond's median. The formation energy is from the elements' crystals and molecules, whose runs had their own cutoff and k-meshes, with no correction. The electrons' responses are plain r²SCAN's. The spectrum is of independent electrons on a finer mesh, with the empty bands raised by HSE06's shift. Tauc's line is fitted where α is 100,000 to 400,000 per cm. The index is at 1550 nm, from that spectrum alone. The index leaves out the defects' absorption, below the Tauc gap or under 0.25 eV in r²SCAN. A nearly gapless cell's index can be a fifth from the others'.", "check_against_measurements": {"summary": "Against measurements on chalcogenide films and glasses, this method's mean error, and its root-mean-square error in a change, were: density 3% low and 4% (32 cases, and 1 with no value); Young's modulus 14% low and 20% (32 cases); index 7% high and 11% (18 cases); dielectric constant κ 4% high and 24% (8 cases, and 2 with no value); Tauc gap 22% low and 29% (27 cases). Over amorphous materials of all sorts, they were 1% high and 2% for 50 bond lengths, and 1% high and 13% for 53 coordination numbers. Between like materials the Tauc gap did no better than predicting no change. There were too few cases to judge dielectric constant κ. No formation energy or thermal conductivity was compared.", "properties": {"density": {"bar": "met", "least_change_taken_as_resolved": "10%"}, "Young's modulus": {"bar": "missed, with an error in a change of 20%, against a bar of 13% and 44% for predicting no change", "least_change_taken_as_resolved": "22%"}, "refractive index": {"bar": "missed, with an error in a change of 11%, against a bar of 3.5% and 22% for predicting no change", "least_change_taken_as_resolved": "13%"}, "mean bond length": {"bar": "missed, with an error in a change of 2.7% among films, against a bar of 2% and 22% for predicting no change", "least_change_taken_as_resolved": "4%"}, "mean coordination number": {"bar": "missed, with an error in a change of 13% (15% among films), against a bar of 10% and 69% for predicting no change", "least_change_taken_as_resolved": "17%"}}, "failed": {"Tauc gap, between like materials": "an error in a change of 29%, against a bar of 9% and 24% for predicting no change"}}, "atoms_in_the_cell": {"Si": 41, "Te": 59}, "density_g_per_cm3": 4.372, "youngs_modulus_gpa": 20.546, "mean_coordination": 2.84, "mean_bond_length_angstrom": 2.512, "formation_energy_ev_per_atom": 0.029, "static_dielectric_constant": 12.409, "refractive_index": 3.112, "tauc_gap_ev": 1.23, "bulk_modulus_gpa": 16.539, "shear_modulus_gpa": 7.945, "electronic_dielectric_constant": 8.937, "hse06_gap_between_levels_at_gamma_ev": 1.005, "failures": [], "structure_from_the_learned_potential": {"cubic_cell_side_angstrom": 14.866, "positions_angstrom": {"Si": [[3.071, 4.13, 2.654], [0.429, 5.642, 4.101], [1.411, 7.462, 3.091], [12.477, 11.54, 6.994], [8.96, 12.831, 7.546], [11.947, 4.404, 3.004], [4.753, 0.903, 3.385], [4.038, 3.324, 10.127], [2.894, 12.794, 3.417], [8.52, 4.448, 13.027], [1.636, 12.695, 9.409], [13.344, 0.408, 8.597], [6.717, 12.549, 2.056], [2.098, 13.697, 5.472], [0.416, 9.288, 11.266], [5.265, 8.244, 4.687], [5.166, 3.068, 2.513], [7.327, 5.782, 4.67], [14.174, 13.131, 2.832], [11.906, 2.286, 4.102], [14.574, 14.19, 4.971], [11.273, 12.32, 10.552], [4.904, 11.522, 3.104], [12.007, 12.047, 12.761], [9.099, 12.032, 9.743], [6.744, 10.426, 11.063], [11.922, 0.404, 0.37], [13.12, 8.534, 11.821], [0.528, 5.694, 11.217], [7.562, 4.063, 9.651], [11.722, 6.187, 4.513], [3.619, 10.798, 12.358], [5.982, 2.997, 0.272], [12.912, 13.88, 6.678], [5.296, 10.861, 14.114], [2.993, 3.188, 12.219], [0.311, 3.564, 10.189], [12.964, 9.742, 3.532], [9.746, 3.424, 14.721], [12.722, 11.007, 9.257], [14.78, 11.408, 10.38]], "Te": [[2.858, 6.319, 1.372], [12.021, 8.591, 9.544], [4.465, 1.676, 13.584], [4.481, 9.596, 10.321], [6.68, 7.32, 2.795], [13.095, 2.982, 8.837], [8.338, 9.652, 9.315], [0.996, 0.166, 8.709], [1.753, 9.454, 13.405], [1.115, 7.539, 9.566], [8.089, 1.573, 0.367], [8.53, 10.982, 2.044], [11.817, 9.68, 13.669], [2.168, 3.813, 8.504], [3.083, 13.174, 11.508], [12.018, 2.6, 13.973], [5.847, 6.603, 6.536], [14.275, 1.871, 4.922], [11.572, 14.837, 10.328], [10.435, 13.537, 14.094], [8.254, 2.509, 11.507], [6.505, 5.311, 14.328], [13.342, 6.167, 12.639], [5.942, 13.238, 14.588], [9.429, 5.739, 9.305], [0.767, 2.011, 12.128], [2.441, 4.526, 5.055], [2.752, 8.835, 4.72], [10.116, 10.909, 6.256], [7.242, 9.472, 13.352], [2.604, 5.619, 12.683], [7.185, 12.943, 11.098], [10.055, 5.235, 1.563], [1.134, 11.513, 2.212], [14.236, 10.242, 5.692], [14.315, 8.442, 1.794], [14.42, 12.782, 12.513], [9.648, 5.633, 5.922], [10.472, 14.396, 5.982], [10.285, 2.39, 6.091], [4.293, 9.763, 1.336], [3.545, 0.926, 5.647], [10.75, 0.588, 2.606], [10.829, 8.397, 3.694], [3.231, 14.699, 1.685], [13.73, 6.095, 6.027], [14.267, 4.642, 1.923], [9.35, 6.572, 11.96], [6.975, 2.531, 7.731], [6.728, 13.534, 7.099], [14.302, 14.612, 0.745], [5.521, 5.368, 10.31], [1.484, 2.374, 1.741], [7.187, 3.365, 4.004], [6.999, 14.601, 3.528], [5.258, 1.201, 9.448], [5.91, 10.609, 5.282], [11.992, 11.889, 2.655], [2.783, 11.926, 7.263]]}}, "structure_relaxed_by_dft": {"cubic_cell_side_angstrom": 14.883, "positions_angstrom": {"Si": [[3.131, 4.151, 2.7], [0.406, 5.642, 4.096], [1.38, 7.474, 3.106], [12.521, 11.616, 7.0], [8.932, 12.825, 7.586], [11.951, 4.45, 2.959], [4.811, 0.923, 3.407], [4.048, 3.222, 10.139], [2.884, 12.836, 3.455], [8.536, 4.389, 12.998], [1.644, 12.721, 9.422], [13.402, 0.41, 8.612], [6.699, 12.534, 2.041], [2.059, 13.768, 5.488], [0.377, 9.316, 11.274], [5.214, 8.264, 4.679], [5.23, 3.091, 2.576], [7.319, 5.809, 4.671], [14.199, 13.215, 2.843], [11.917, 2.349, 4.1], [14.583, 14.291, 4.966], [11.347, 12.34, 10.515], [4.885, 11.535, 3.117], [12.017, 12.063, 12.743], [9.184, 12.034, 9.763], [6.792, 10.416, 11.145], [11.984, 0.472, 0.358], [13.086, 8.587, 11.793], [0.521, 5.744, 11.22], [7.578, 3.91, 9.628], [11.689, 6.243, 4.444], [3.591, 10.799, 12.354], [6.026, 2.988, 0.335], [12.942, 13.943, 6.668], [5.199, 10.816, 14.151], [3.026, 3.204, 12.252], [0.315, 3.603, 10.234], [12.959, 9.768, 3.523], [9.768, 3.439, 14.717], [12.81, 11.056, 9.241], [14.824, 11.432, 10.395]], "Te": [[2.72, 6.272, 1.327], [12.06, 8.648, 9.475], [4.473, 1.697, 13.665], [4.522, 9.714, 10.281], [6.548, 7.257, 2.767], [13.093, 2.998, 8.933], [8.394, 9.65, 9.39], [1.044, 0.202, 8.794], [1.738, 9.421, 13.39], [1.096, 7.586, 9.567], [8.154, 1.587, 0.474], [8.579, 11.062, 1.933], [11.712, 9.695, 13.623], [2.171, 3.772, 8.524], [3.092, 13.185, 11.526], [12.055, 2.667, 13.985], [5.85, 6.671, 6.545], [14.298, 1.96, 4.946], [11.656, 14.863, 10.365], [10.492, 13.651, 14.042], [8.291, 2.407, 11.52], [6.533, 5.272, 14.32], [13.345, 6.231, 12.625], [5.841, 13.199, 14.601], [9.462, 5.596, 9.266], [0.759, 2.101, 12.215], [2.479, 4.627, 5.079], [2.712, 8.878, 4.713], [10.157, 10.949, 6.286], [7.056, 9.306, 13.406], [2.692, 5.673, 12.579], [7.487, 12.856, 11.415], [10.101, 5.307, 1.478], [1.142, 11.599, 2.173], [14.186, 10.168, 5.719], [14.315, 8.467, 1.794], [14.45, 12.752, 12.568], [9.659, 5.708, 5.908], [10.484, 14.437, 6.008], [10.332, 2.414, 6.122], [4.227, 9.751, 1.39], [3.589, 0.925, 5.68], [10.865, 0.534, 2.637], [10.795, 8.451, 3.588], [3.225, 14.763, 1.741], [13.677, 6.072, 5.994], [14.263, 4.661, 1.877], [9.254, 6.53, 11.873], [6.95, 2.339, 7.741], [6.663, 13.401, 7.18], [14.354, 14.631, 0.717], [5.56, 5.246, 10.315], [1.507, 2.378, 1.837], [7.288, 3.391, 4.028], [7.023, 14.593, 3.497], [5.223, 1.065, 9.512], [5.935, 10.602, 5.263], [12.024, 11.941, 2.657], [2.713, 11.947, 7.24]]}}, "run_times": ["melt and quench on a learned NEP in LAMMPS, and an anneal on PET-MAD-S 1.6, 6 runs (100 atoms): 1,072 to 1,658 s each on 4 vCPUs (AMD EPYC).", "r²SCAN+rVV10 relaxation in VASP, 6 runs (100 atoms): 478 to 1,079 s each on 16 vCPUs (AMD EPYC, Intel Xeon).", "r²SCAN response to a field in VASP, 4 runs (100 atoms): 1,056 to 3,291 s each on 16 vCPUs (AMD EPYC, Intel Xeon).", "r²SCAN+rVV10 force constants in VASP, 4 runs (100 atoms): 645 to 899 s each on 16 vCPUs (AMD EPYC, Intel Xeon).", "r²SCAN+rVV10 elastic constants in VASP, 6 runs (100 atoms): 870 to 4,505 s each on 16 vCPUs (AMD EPYC, Intel Xeon).", "HSE06 levels in VASP, 4 runs (100 atoms): 156 to 203 s each on 16 vCPUs (AMD EPYC, Intel Xeon).", "r²SCAN optical spectrum in VASP, 4 runs (100 atoms): 516 to 757 s each on 16 vCPUs (AMD EPYC, Intel Xeon)."]}